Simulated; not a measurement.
{"formula": "K3(HF)2(HSO4)(SO4)", "space_group": "C2", "property": "orbital make-up of the electronic states", "method": {"name": "r²SCAN, with Löwdin's projections of the states", "program": "our DFT code", "known_error": "In our tests on 61 crystals, our DFT code and VASP agreed within 0.05 eV on a centre and 1 point on a share nine times in ten, but another choice of orbitals often changes a share by 10 to 60% of itself, and typically moves a centre by 0.1 eV, or by 0.3 for an early metal's d and 0.7 for a metal's p."}, "notes": ["Our DFT code projects the states on free atoms' orbitals, made orthogonal by Löwdin's method, and our own script averages over energy, so counts and shares are approximate.", "A shell's centre is the mean energy of the middle 80% of its filled states, over all its element's atoms, and its marks are the means around their 10% and 90% points. Its count includes its share of the bonds, so a formally empty shell has one too.", "What a shell has below the lowest energy that is counted, as in the 2s bands of N, O and F, is left out, so its count can be short.", "Energies are from the valence-band top, and states are counted down to −12 eV, or −17 for K 3p. A shell may have gaps between its marks, so its centre is a mean and needn't be a level. Weight in a distant band can pull a mark far out, and the centre too.", "The shares of the highest filled and the lowest empty state are means over any states that are degenerate with them. Those within 0.3 eV can differ, since a flatter band nearby can outweigh that state.", "The remaining notes are on the crystal's structure and ground state.", "The gap in r²SCAN is typically 20 to 30% too narrow, by our tests."], "caution": "Some of these results are doubtful; see the notes after them.", "structure": {"cell": {"a": 20.543, "b": 6.138, "c": 8.217, "beta": 109.89}, "sites": [["K", "2a", 0, 0, 0], ["K", "2b", 0, 0.227, 0.5], ["K", "4c", 0.16, 0.4495, 0.0707], ["K", "4c", 0.2283, 0.4575, 0.6632], ["H", "4c", 0.0061, 0.4783, 0.1759], ["H", "4c", 0.0816, 0.7635, 0.6523], ["H", "4c", 0.1335, 0.1098, 0.3646], ["S", "4c", 0.0996, 0.7257, 0.3572], ["S", "4c", 0.1524, 0.9511, 0.862], ["O", "4c", 0.0572, 0.6292, 0.1868], ["O", "4c", 0.0789, 0.8552, 0.7521], ["O", "4c", 0.0802, 0.9607, 0.3566], ["O", "4c", 0.0833, 0.6119, 0.4976], ["O", "4c", 0.1452, 0.9946, 0.0297], ["O", "4c", 0.163, 0.1478, 0.7754], ["O", "4c", 0.1729, 0.7065, 0.3778], ["O", "4c", 0.2032, 0.7803, 0.8703], ["F", "4c", 0.0298, 0.36, 0.8373], ["F", "4c", 0.1695, 0.2215, 0.3676]], "relaxed_in": "r²SCAN", "starting_structure": "a measured one from the Crystallography Open Database"}, "values": {"filled_shells": {"K 3p": {"electrons_per_atom": 6.0, "centre_eV": -10.68, "lower_mark_eV": -10.9, "upper_mark_eV": -10.4}, "H 1s": {"electrons_per_atom": 0.3, "centre_eV": -7.5, "lower_mark_eV": -9.5, "upper_mark_eV": -4.3}, "S 3p": {"electrons_per_atom": 1.3, "centre_eV": -5.74, "lower_mark_eV": -7.9, "upper_mark_eV": -3.7}, "O 2p": {"electrons_per_atom": 4.9, "centre_eV": -2.55, "lower_mark_eV": -6.7, "upper_mark_eV": -0.2}, "F 2p": {"electrons_per_atom": 5.7, "centre_eV": -3.34, "lower_mark_eV": -6.5, "upper_mark_eV": -2.3}}, "shares_within_0.3_eV_of_the_valence_band_top_percent": {"O 2p": 98, "F 2p": 1, "the rest": 1}, "shares_within_0.3_eV_of_the_conduction_band_bottom_percent": {"H 1s": 4, "O 2p": 3, "the rest": 92}, "shares_of_the_highest_filled_state_percent": {"O 2p": 99, "the rest": 1}, "shares_of_the_lowest_empty_state_percent": {"H 1s": 4, "O 2p": 2, "the rest": 93}}, "ground_state": {"method": "r²SCAN", "program": "our DFT code", "energy_above_hull_meV_per_atom": 0, "magnetic_order": "none"}, "notes_on_the_results": {"notes": ["The highest energy at which K 3p holds most of the states is −10.37 eV, and the next band begins 0.75 eV above that.", "The rest of the states lies in shells that aren't named, such as most elements' outer s, or in no orbital, as between the atoms. At the conduction-band bottom it is so large that the named shells are a poor description. Most metals' empty p shells aren't projected on, so their neighbours' counts and shares take in part of that weight."]}, "run_times": {"this_property": ["Our DFT code, r²SCAN single point with density of states (36 atoms, 100 k-points, 700-point k-mesh for the density of states): 3.7 min on 16 vCPUs (AMD EPYC)."]}}